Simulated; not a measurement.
{"formula": "CdSiAs2", "space_group": "I-42d", "property": "the gap in a hybrid whose share of exact exchange follows the crystal's screening", "method": {"name": "a dielectric-dependent hybrid, starting from the crystal as relaxed in r²SCAN", "program": "dft", "run_in": "DD-r²SCANH with spin–orbit coupling", "in_general": "DD-r²SCANH is r²SCAN with a share 1/ε∞ of exact exchange at every range. Elements beyond Ni bring spin–orbit coupling, except beside some lanthanides. Zero-point motion, narrowing wide gaps by up to 1 eV, is omitted. Allowing for both, over 39 solids (Riemelmoser et al., 2026, Nat. Commun. 17, 8323) its mean error was 0.1 eV for gaps under 4.5 eV and 0.4 above. HSE06 rivals it only below 2 eV. The DFT code gives the permittivity and the levels, and our own scripts find the band edges among them.", "caveats": ["This hybrid has no fitted number, but its authors chose r²SCAN as its base by agreement with measured band gaps, and this crystal may have been among those compared."]}, "notes": ["The DFT code calculated the crystal as relaxed in r²SCAN, with no atom moved, in the dielectric-dependent hybrid DD-r²SCANH, which here is r²SCAN with 8.8% exact exchange at every range."], "structure": {"cell": {"a": 5.918, "c": 10.937}, "sites": [["Cd", "4a", 0, 0, 0], ["Si", "4b", 0, 0, 0.5], ["As", "8d", 0.2905, 0.25, 0.125]], "relaxed_in": "r²SCAN", "starting_structure": "a calculated one from the Materials Project"}, "values": {"band_gap_by_DD-r²SCANH_in_eV": 1.45, "excess_of_the_least_direct_gap_over_the_band_gap_by_DD-r²SCANH_in_eV": 0, "electronic_permittivity_by_r²SCAN": 11.39}, "notes_on_the_results": {"notes": ["That share is the inverse of the electronic permittivity, which by perturbation theory in r²SCAN is 11.4, the mean of the principal values 11.3, 11.4 and 11.4.", "Band gap in DD-r²SCANH, with spin–orbit coupling: 1.45 eV, direct, at Γ. Without the coupling the band gap is 1.50 eV."]}, "run_times": {"this_calculation": ["r²SCAN DFPT permittivity and Born charges with their ground state (8 atoms, 147 k-points, further k-points of its own for the field's response): 89 s on 4 vCPUs (Intel Xeon 6975P-C).", "r²SCAN-based global hybrid single point with band energies (8 atoms, 75 k-points, bands at 4 k-points): 42 s on 16 vCPUs (Intel Xeon).", "r²SCAN+SOC single point with band energies (8 atoms, 32 k-points, with a search for the band edges over many further k-points): 58 s on 4 vCPUs (Intel Xeon Platinum 8124M).", "r²SCAN-based global hybrid+SOC single point with band energies (8 atoms, 75 k-points, bands at 1 k-point): 2.9 min on 16 vCPUs (Intel Xeon).", "Together these used 67 vCPU-minutes."]}}